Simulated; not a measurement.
{"formula": "La2IrPdAs2O2", "space_group": "P-4m2", "property": "relaxed structure and formation energy", "method": {"name": "r²SCAN", "program": "dft", "known_error": "On compounds other than oxides and halides in our tests, it missed measured formation enthalpies by 0.06 eV per atom and volumes by 1.6% on average. Its competing phases and elements may have used any of our builds. Put on one zero, their energies agreed within 0.13 meV per atom in nine of ten, but about one magnetic run in fifty ended in another state."}, "notes": ["A learned potential took the relaxation's first steps, and DFT finished it. No distortion of lower symmetry was looked for, except any that an order of spins or orbitals brings, so the crystal may be unstable against one.", "The values with spin–orbit coupling rest on a further run, with no atom moved. All the others leave it out.", "The hull is built from a list of measured and predicted phases of these elements, in the same method. Most of those were relaxed by a learned potential and then loosely by DFT, which in a few left the potential's cell as it was.", "In our tests the cohesive energies of 22 transition metals missed by 0.4 eV per atom on average, and a compound carries its elements' errors in proportion.", "The states at the Fermi level are averaged over about 0.1 eV.", "A label such as O1 counts that element's sites, in the structure's order.", "Our list of phases has no other structure of this formula, so none was compared."], "structure": {"cell": {"a": 4.193, "c": 8.443}, "sites": [["La", "2g", 0, 0.5, 0.3618], ["Ir", "1a", 0, 0, 0], ["Pd", "1b", 0.5, 0.5, 0], ["As", "2g", 0, 0.5, 0.8451], ["O", "1c", 0.5, 0.5, 0.5], ["O", "1d", 0, 0, 0.5]], "relaxed_in": "r²SCAN", "before_relaxation": {"source": "a calculated one from the Open Quantum Materials Database", "space_group": "P-4m2", "cell": {"a": 4.197, "c": 8.415}, "sites": [["La", "2g", 0, 0.5, 0.3616], ["Ir", "1a", 0, 0, 0], ["Pd", "1b", 0.5, 0.5, 0], ["As", "2g", 0, 0.5, 0.841], ["O", "1c", 0.5, 0.5, 0.5], ["O", "1d", 0, 0, 0.5]]}}, "values": {"formation_energy_eV_per_atom": -2.029, "energy_above_hull_meV_per_atom": 29, "cohesive_energy_eV_per_atom": 5.84, "band_gap_eV": 0.0, "states_at_fermi_level_per_eV_per_atom": 0.44, "unenhanced_sommerfeld_coefficient_mJ_per_K2_per_mol_of_atoms": 1.04, "density_g_per_cm3": 8.48, "volume_Å3_per_atom": 18.56, "magnetic_order": "none", "formation_energy_with_spin_orbit_eV_per_atom": -2.028, "band_gap_with_spin_orbit_eV": 0.0, "states_at_fermi_level_with_spin_orbit_per_eV_per_atom": 0.41, "dimensions_of_bonding": 3, "is_polar": false, "nearest_neighbours_Å": {"La–O": 2.4, "Ir–As": 2.47, "Pd–As": 2.47}, "neighbours": {"La": "4 O at 2.40 Å and 4 As at 3.44 Å [1 more As at 4.08 Å]", "Ir": "4 As at 2.47 Å and 4 Pd at 2.97 Å [IrAs₄ tetrahedron, angles 106 to 116°]", "Pd": "4 As at 2.47 Å and 4 Ir at 2.97 Å [PdAs₄ tetrahedron, angles 106 to 116°]", "As": "2 Ir at 2.47 Å, 2 Pd at 2.47 Å and 4 La at 3.44 Å", "O1": "4 La at 2.40 Å", "O2": "4 La at 2.40 Å"}, "shortest_distances_of_other_pairs_Å": {"La–Ir": 3.71, "La–Pd": 3.71, "La–La": 3.77}, "lowest_mixture_of_other_formulas": [{"formula": "LaIrAsO", "space_group": "P4/nmm", "share_of_atoms": 0.5, "formation_energy_eV_per_atom": -2.051, "structure_is_from": "Alexandria"}, {"formula": "LaPdAsO", "space_group": "P4/nmm", "share_of_atoms": 0.5, "formation_energy_eV_per_atom": -2.064, "structure_is_from": "Alexandria"}], "energy_above_that_mixture_meV_per_atom": 29}, "notes_on_the_results": {"notes": ["Through its 4 As and 4 O, La shares faces with 4 La, edges with 4 La, 2 Ir and 2 Pd, and corners with 4 La, 4 Ir and 4 Pd. Through its 4 As, Ir shares edges with 4 La and 4 Pd, and corners with 8 La and 4 Ir (Ir–As–Ir 116°). Through its 4 As, Pd shares edges with 4 La and 4 Ir, and corners with 8 La and 4 Pd (Pd–As–Pd 116°).", "The formation energy is relative to double hcp La, fcc Ir, fcc Pd (ferromagnetic in r²SCAN, unlike the real metal; the moments lower that metal by about 10 meV per Pd atom), black As (not its usual form) and O₂ molecules.", "No lower state came from starting with parallel or opposed spins."]}, "run_times": {"relaxation_and_ground_state": ["The learned potential PET-MAD, first guess at the structure, which DFT may not use (8 atoms): 12 s on 4 vCPUs (AMD EPYC).", "r²SCAN single point, 11 runs: from 12 s (8 atoms, 216 k-points, light settings) to 1.9 min (16 atoms, 108 k-points, spin-polarised, light settings) on 4 vCPUs, summing to 7.1 min.", "r²SCAN single point (16 atoms, 144 k-points, spin-polarised, light settings): 41 s on 16 vCPUs (AMD EPYC).", "r²SCAN relaxation (8 atoms, 294 k-points, 6 steps): 25 s on 4 vCPUs (Intel Xeon).", "r²SCAN single point with band energies (8 atoms, 294 k-points, bands at 158 k-points): 29 s on 4 vCPUs (AMD EPYC).", "r²SCAN single point with density of states (8 atoms, 128 k-points, 1,024-point k-mesh for the density of states): 24 s on 4 vCPUs (AMD EPYC).", "r²SCAN+SOC single point with density of states (8 atoms, 128 k-points, 1,024-point k-mesh for the density of states): 23 s on 16 vCPUs (AMD EPYC).", "Together these used 51 vCPU-minutes."]}}